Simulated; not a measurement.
{"formula": "Zr3Mn", "space_group": "Cmcm", "property": "magnetic moments under pressure", "method": {"name": "r²SCAN, from cells of slightly less and more volume with the shape and atoms relaxed, at 0 K", "program": "dft", "known_error": "In our tests of r²SCAN on three strongly magnetic metals, the net moment's fall with pressure was within 12% of the measured one in two of them, but three times too small in YFe₂, and in 29 crystals whose d ln m/d ln V was 1 or more, another meta-GGA found no magnetic order in half, and typically differed by a factor of two in the rest."}, "notes": ["The remaining notes are on the crystal's structure and ground state.", "r²SCAN can give a metal moments that are too large, or that the real one lacks, and can choose the wrong order."], "caution": "The crystal's structure or ground state is in some doubt; see the notes after the results.", "structure": {"cell": {"a": 3.206, "b": 11.287, "c": 9.419}, "sites": [["Zr", "4c", 0, 0.0518, 0.25], ["Zr", "8f", 0, 0.369, 0.0402], ["Mn", "4c", 0, 0.7627, 0.25]], "relaxed_in": "r²SCAN", "starting_structure": "a calculated one from the Alexandria database"}, "values": {"log_moment_slope_with_log_volume": 1.12, "hydrostatic_bulk_modulus_GPa": 88.0}, "ground_state": {"method": "r²SCAN", "program": "dft", "energy_above_hull_meV_per_atom": 78, "magnetic_order": "antiferromagnetic"}, "notes_on_the_results": {"notes": ["With 2% less and more volume (steps of 0.02 in ln V), and the shape and atoms relaxed, in the same magnetic order, the pressure changes by +1.81 and −1.71 GPa, which is a bulk modulus of 88.0 GPa. Each 1% of volume changes a by 0.31%, b by 0.32% and c by 0.37%.", "The integral of the spin density's size, which is 1.24 μB per atom, changes by −2.29% when squeezed and by +2.20% when stretched, so d ln m/d ln V is 1.12.", "The remaining notes are on the crystal's structure and ground state.", "Learned potentials relaxed some other structures of this formula and put them higher, and DFT didn't calculate them, so one may still be lower.", "Against the structure on which the magnetic orders were first compared, the lowest one's relaxation strains the crystal by up to 1.1% and shifts atoms by up to 0.04 Å."]}, "run_times": {"this_property": ["r²SCAN relaxation in a fixed cell, 6 runs (16 atoms, 264 k-points, spin-polarised): from 22 s (1 step) to 49 s (3 steps) on 16 vCPUs (AMD EPYC), summing to 3.6 min."]}}